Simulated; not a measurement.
{"formula": "Fr3Cm(PO4)2", "space_group": "P-3m1", "property": "band gap", "method": {"name": "HSE06, without phonons or spin–orbit coupling, but for the values that name the coupling", "program": "dft", "known_error": "We have no test on such magnets, and in our tests on four magnetic dioxides of actinides HSE06 missed the measured gap by 0.3 eV on average."}, "notes": ["Whether the gap is direct is judged in the zone of the magnetic cell, which is twice as large as the crystal's primitive cell and folds its bands.", "That is with the moments along c, and is only an estimate, since a magnet's band edges may be other states in the two methods.", "The remaining notes are on the crystal's structure and ground state.", "Nearly all the compounds of Cm and Fr from which the hull is built are copies of like elements' compounds, so a missing competing phase is likelier than usual.", "r²SCAN can choose the wrong magnetic order, or give one to a crystal that really has none."], "caution": "The crystal's structure or ground state is in some doubt; see the notes after the results.", "values": {"band_gap_eV": 5.59, "gap_type": "indirect", "least_direct_gap_eV": 5.78, "band_gap_with_spin_orbit_eV": 5.09}, "structure": {"cell": {"a": 5.93, "c": 8.75}, "sites": [["Fr", "1a", 0, 0, 0], ["Fr", "2d", "1/3", "2/3", 0.2304], ["Cm", "1b", 0, 0, 0.5], ["P", "2d", "1/3", "2/3", 0.7088], ["O", "2d", "1/3", "2/3", 0.8832], ["O", "6i", 0.1908, 0.8092, 0.6488]], "relaxed_in": "r²SCAN", "starting_structure": "a guess, made by putting other elements into another crystal's structure, with its cell estimated from like compounds, by learned potentials and a fit to DFT's volumes"}, "ground_state": {"method": "r²SCAN", "program": "dft", "energy_above_hull_meV_per_atom": 9, "band_gap_eV": 4.23, "band_gap_with_spin_orbit_eV": 3.73, "magnetic_order": "antiferromagnetic", "kind_of_order_is_decided_in_this_method": false}, "notes_on_the_results": {"notes": ["The gap with spin–orbit coupling is HSE06's, less the 0.50 eV that the coupling takes from the gap in r²SCAN on this structure.", "The remaining notes are on the crystal's structure and ground state.", "The crystal lies 9 meV per atom above another structure of this formula, one built by analogy with a form of Cs₃GdP₂O₈, in space group P2_1.", "The magnetic order is undecided, since the lowest states are too close to rank with confidence.", "The gap depends on the order: in r²SCAN and on the same k-points, another state, with a net moment of 7.0 μB per formula unit, has a gap that is 0.08 eV narrower.", "The ground state's band edges weren't searched for again with spin–orbit coupling, so its gap with that may be too wide."]}, "run_times": {"this_property": ["HSE06 single point with band energies (28 atoms, 9 k-points, bands at 3 k-points, spin-polarised): 7.0 min on 32 vCPUs (Intel Xeon)."]}}